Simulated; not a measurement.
{"step": "Hf(NH2)F2* → HfF2* + NH2*", "face": "HfN(100)", "about": "Part of a network of reactions for the thermal atomic layer deposition of HfN on itself. The slab was cut from the crystal at rev-vdW-DF2's lattice (a = 4.529 Å), and is 6.9 Å thick, with its lowest 50% of atoms held and Hf and N outermost. In rev-vdW-DF2 it had the lowest surface energy of 6 endings with the film's own formula, of 6 low-index faces that aren't polar, each in its smallest cell. In rev-vdW-DF2's tests of this slab with Cl, CO and an adatom, a finer k-mesh than the energies' moved an energy of adsorption by up to 0.02 eV (1.1%), a wider cell (where the site was the same) by 0.01 eV (0.6%), and more held layers by 0.07 eV (3.0%), where the percentages are of those energies' mean size. Its low work function can bring the program's warning of density in the vacuum, but 7.5 Å more vacuum moved the energies of NH₃, NH₂ and Br by at most 0.001 eV (0.1% of their binding). Vibrations are taken on a rigid slab, so by the reduced mass the stretch of a bond to one of its N, other than H's, can be a quarter or more too low.", "method": "Plane-wave PAW DFT in our DFT code. rev-vdW-DF2 made the structures and vibrations, from starts that learned potentials proposed, and r²SCAN+rVV10, optB88-vdW and RPBE are single points on those structures. optB88-vdW is close kin to rev-vdW-DF2, so their agreement shows little, and RPBE has no dispersion, so it binds large fragments too weakly. A star marks what is adsorbed. Each fragment is alone in its cell on a clean face, where a film that grows is crowded and rough. Energies are electronic, with no zero-point energy unless they say so. The slab is Hf40N40, with its lowest 40 atoms held, in a cell of 1.03 nm² by 25 Å, with a dipole correction. Its k-mesh is 2×2 shifted for structures and 3×3 for energies, which are extrapolated from a Gaussian smearing of 0.2 eV. Each energy had a search for lower electronic states. rev-vdW-DF2's also tested for a magnet, and the other methods have spin only where it found one. Wavenumbers are with the slab held still, so by the reduced mass the stretch of a bond to one of its atoms is too low, by up to about half where that atom is much the lighter. Reactants and products are each at their lowest found, and apart, from runs that aren't among those timed here. Atoms count as bonded within 1.22 times the sum of their covalent radii plus 0.1 Å, and hollows of different stacking aren't told apart.", "search": "The learned potential PET-MAD began 18 scans and 40 guesses with the bonds half made, and refined the lowest, which it also tried at 24 other places. Another learned potential climbed from 32 copies of the lowest tops. DFT tried 2 of the lowest paths, and a lower one may exist. Moves between sites and conformers are taken to be faster than the step. One calculator jumped between all these structures, which is the likely cause of any warning on its trajectory's energy.", "known_errors": ["Against 15 barriers of small molecules on Ru, Rh, Ir and NiAl, derived from measurements (three are those of functionals that match molecular beams, one of them RPBE), the mean absolute error was 0.41 eV (46% of the mean size) in rev-vdW-DF2, 0.50 (55%) in r²SCAN+rVV10, 0.35 (39%) in optB88-vdW and 0.16 (18%) in RPBE. On average rev-vdW-DF2 put the 7 from the gas 0.56 eV (77%) too low, the 5 splittings on the surface 0.29 eV (31%) too low and the 3 recombinations 0.28 eV (22%) too high. In rev-vdW-DF2, 29 differences between them of over 0.2 eV (0.87 on average) were 58% off, and 86% had the right sign. So rev-vdW-DF2 missed our pass mark (0.2 eV and 25%, with differences under 50% off and 85% right in sign). RPBE met it. Trends between faces are barely tested. No measured case had a halogen, a precursor or a large ligand, or was on Mo or a silicide.", "In all 26 whole reactions that were checked against tabulated enthalpies (of metal halides, carbonyls and RuO₄), all four methods put the way from the gaseous precursor to the film too far uphill, by a mean 1.6 to 1.9 eV a molecule (47% to 57% of the mean size). Their spread doesn't show this error, and how it's shared among the steps is unknown.", "A random 162 steps were searched again on PET-MAD alone, about three times as hard and from another seed. In rev-vdW-DF2 its top was over 0.1 eV lower (about 14% of a typical barrier) in 24, and that much higher in 11. Only 10 of the lower ones were converged saddles that lead to the products, and those were at most 0.5 eV lower.", "As a test of the program alone, VASP made r²SCAN+rVV10 single points on the same structures for 1099 steps of smaller fragments without spin. Its barriers differed from our DFT code's by a mean 0.004 eV (0.6% of their mean size), and by at most 0.03."], "outcome": "The top is a saddle that was converged on DFT's forces, with a negative curvature along its mode. DFT relaxations from its two sides gave the structures before and after it. Those could stop at 0.05 eV/Å, so either may be a shelf and no true minimum.", "top_above_the_reactants_eV": {"rev-vdW-DF2": 1.06, "r²SCAN+rVV10": 1.14, "optB88-vdW": 1.03, "RPBE": 1.26, "range": "0.23 eV, 20% of their mean size (0.11 eV without RPBE)"}, "reaction_energy_eV": {"rev-vdW-DF2": 0.56, "r²SCAN+rVV10": 0.59, "optB88-vdW": 0.54, "RPBE": 0.8, "range": "0.26 eV, 42% of their mean size (0.05 eV without RPBE)", "signs": "agree"}, "rates": {"about": "By transition-state theory, at kT/h over the highest in free energy of the top and the two sides, with no tunnelling, diffusion or count of equivalent paths. Where two fragments meet, a constant is per site, and is to be multiplied by both coverages. The adsorbate's atoms vibrate harmonically on a rigid slab, with imaginary modes and those under 50 cm⁻¹ raised to that, which understates the entropy of what is loosely bound.", "°C": [200, 300, 400], "forward": {"rev-vdW-DF2_zero_point_change_to_the_top_eV": -0.02, "rev-vdW-DF2_prefactor_over_the_top_at_300_°C_per_s": "1.8e+12", "log10_rate_constant_per_s": {"rev-vdW-DF2": [1.2, 3.2, 4.5], "r²SCAN+rVV10": [0.3, 2.4, 3.9], "optB88-vdW": [1.4, 3.4, 4.7], "RPBE": [-0.9, 1.4, 3.0], "range": [2.3, 2.0, 1.7], "range_without_RPBE": [1.1, 1.0, 0.8]}}, "backward": {"rev-vdW-DF2_zero_point_change_to_the_top_eV": -0.04, "rev-vdW-DF2_prefactor_over_the_top_at_300_°C_per_s": "8.9e+12", "log10_rate_constant_per_s": {"rev-vdW-DF2": [8.1, 9.0, 9.6], "r²SCAN+rVV10": [7.5, 8.5, 9.2], "optB88-vdW": [8.1, 9.0, 9.6], "RPBE": [8.4, 9.3, 9.9], "range": [0.9, 0.8, 0.7], "range_without_RPBE": [0.6, 0.5, 0.4]}}}, "in_rev-vdW-DF2": {"apart": {"Hf(NH2)F2*": "Hf to 4 Hf and 1 N; F to 1 Hf; N to 1 Hf", "HfF2*": "Hf to 4 Hf and 1 N; F to 1 Hf (×2)", "NH2*": "N to 2 Hf"}, "along_the_path": {"before": {"eV_against_the_top_on_the_structures_mesh": -0.73, "parting_Hf1–N4_Å": 2.25, "bonded": "Hf to 4 Hf and 1 N; F to 1 Hf (×2); N to 1 Hf"}, "top": {"eV_against_the_top_on_the_structures_mesh": 0.0, "parting_Hf1–N4_Å": 3.19, "bonded": "Hf to 4 Hf and 1 N; F to 1 Hf (×2); N to 1 Hf"}, "after": {"eV_against_the_top_on_the_structures_mesh": -0.42, "parting_Hf1–N4_Å": 3.87, "bonded": "Hf to 4 Hf and 1 N; F to 1 Hf (×2); N to 2 Hf"}}, "at_the_top": {"bonds_to_the_slab_Å": {"Hf1–N(s)": [2.04], "Hf1–Hf(s)": [2.98, 3.14, 3.17, 3.26], "F2–Hf(s)": [2.26], "F3–Hf(s)": [2.27], "N4–Hf(s)": [2.18]}, "own_bonds_Å": {"Hf1–F2": 2.06, "Hf1–F3": 2.04, "N4–H5": 1.02, "N4–H6": 1.02}, "bader_charge_e": -0.88, "bader_charges_e": {"Hf1": 1.34, "F2": -0.8, "F3": -0.79, "N4": -1.29, "H5": 0.32, "H6": 0.33}, "work_function_eV": {"clean": 2.87, "with_it": 3.05}, "d_band_centre_of_the_bonded_atoms_when_clean_eV": 1.44, "largest_move_of_a_slab_atom_Å": 0.22, "wavenumbers_cm-1": "175i 69 85 138 147 159 174 234 254 425 433 452 456 495 581 1494 3371 3464", "structure_Å": "Hf1 0.00 0.00 2.05; F2 -1.92 0.73 2.18; F3 1.75 -1.04 2.20; N4 -2.04 -2.45 2.05; H5 -1.82 -3.19 2.72; H6 -2.54 -1.71 2.56; Hf(s) 0.95 1.92 -0.03; Hf(s) 1.98 -1.22 -0.05; Hf(s) -2.19 0.88 -0.06; Hf(s) -1.19 -2.28 0.05; N(s) -0.12 -0.20 0.02"}}, "run_times": ["a search for a fragment's poses with the learned potential PET-MAD (86 atoms): 348 s on 16 vCPUs (AMD EPYC).", "a search for a step's saddles with the learned potential PET-MAD (86 atoms): 659 s on 16 vCPUs (Intel Xeon).", "rev-vdW-DF2 search for a saddle and its ends in our DFT code, with the learned potential PET-MAD choosing the steps (86 atoms): 909 s on 16 vCPUs (Intel Xeon).", "rev-vdW-DF2 relaxation of a slab in our DFT code (80 atoms): 41 s on 16 vCPUs (AMD EPYC).", "rev-vdW-DF2 single point on a slab in our DFT code, with a search for lower electronic states, 3 runs (80 to 86 atoms): 50 to 816 s each on 16 vCPUs (AMD EPYC, Intel Xeon).", "r²SCAN+rVV10 single point on a slab in our DFT code, with a search for lower electronic states, 2 runs (80 to 86 atoms): 185 to 767 s each on 16 vCPUs (AMD EPYC, Intel Xeon).", "optB88-vdW single point on a slab in our DFT code, with a search for lower electronic states, 2 runs (80 to 86 atoms): 68 to 79 s each on 16 vCPUs (AMD EPYC).", "RPBE single point on a slab in our DFT code, with a search for lower electronic states, 2 runs (80 to 86 atoms): 60 s each on 16 vCPUs (AMD EPYC).", "searches for saddles and their ends with a learned potential, and not DFT (86 atoms): 26 s on one shared H100.", "rev-vdW-DF2 force constants of an adsorbate by finite differences in our DFT code (86 atoms): 1,296 s on 16 vCPUs (Intel Xeon)."]}